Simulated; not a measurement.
{"formula": "K2CaCeF8", "space_group": "I-4m2", "property": "effective masses", "method": {"name": "r²SCAN without spin–orbit coupling or phonons, as the bare bands' conductivity masses, averaged over each edge's carriers at 300 K", "program": "The DFT code and BoltzTraP2 26.3.1"}, "notes": ["A carrier's mass is the harmonic mean over directions.", "The distance to the next band is the least at one k-point, among the states within 0.1 eV of the edge.", "Values are capped at 50 mₑ. A heavier mass is only rough, and the interpolation's noise can make it far too light.", "Coordinates of k are in the reciprocal axes of the conventional cell.", "The remaining notes are on the crystal's structure and ground state.", "The gap of a halide in r²SCAN is typically 25 to 35% too narrow, by our tests."], "caution": "Some of these results are doubtful; see the notes after them.", "structure": {"cell": {"a": 5.831, "c": 10.962}, "sites": [["K", "2a", 0, 0, 0], ["K", "2c", 0, 0.5, 0.25], ["Ca", "2b", 0, 0, 0.5], ["Ce", "2d", 0, 0.5, 0.75], ["F", "16j", 0.2115, 0.2611, 0.6288]], "relaxed_in": "r²SCAN", "starting_structure": "a calculated one from the Alexandria database"}, "values": {"electron_mass_mₑ": "over 50", "electron_masses_by_direction_mₑ": {"in the ab plane": "over 50", "along c": "over 50"}, "electron_density_of_states_mass_mₑ": "over 50", "conduction_bottom_at": "zone-boundary point k = (0, 0, 1)", "distance_to_the_next_conduction_band_eV": 0.0, "hole_mass_mₑ": 5.1, "hole_masses_by_direction_mₑ": {"in the ab plane": 8.2, "along c": 2.9}, "hole_density_of_states_mass_mₑ": 4.7, "effective_density_of_valence_states_at_300_K_per_cm3": 2.5e+20, "valence_top_at": "Γ", "distance_to_the_next_valence_band_eV": 0.04}, "ground_state": {"method": "r²SCAN", "program": "dft", "energy_above_hull_meV_per_atom": 28, "magnetic_order": "none"}, "notes_on_the_results": {"notes": ["Electrons, whose edge lies at the zone-boundary point k = (0, 0, 1): 370 mₑ in the ab plane and 420 along c, with a harmonic mean of 380. Their density-of-states mass, with all bands and valleys, is 78 mₑ. At the edge's own wavevector, the next band lies 0.03 eV higher. Among the states within 0.1 eV of the edge, that vertical distance falls to zero.", "The conduction band may be cerium's 4f, which r²SCAN misplaces."], "on_the_method": {"known_error": "We have no test on bands as narrow as its electrons' and holes', whose masses depend strongly on the functional, and whose real carriers often hop as small polarons."}}, "run_times": {"this_property": ["r²SCAN single point with band energies (12 atoms, 75 k-points, bands at 38 k-points): 35 s on 4 vCPUs (Intel Xeon).", "r²SCAN single point with band energies, 3 runs (12 atoms, 75 k-points): from 13 s (bands at 99 k-points) to 43 s (bands at 320 k-points) on 16 vCPUs (Intel Xeon), summing to 88 s.", "BoltzTraP2, band interpolation and Boltzmann transport (12 atoms, 14 bands, 101 irreducible k-points): 6 s on 4 vCPUs (AMD EPYC).", "Together these used 26 vCPU-minutes."]}}